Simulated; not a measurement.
{"formula": "InAs", "space_group": "F-43m", "property": "a dopant's or impurity's charge states, levels and formation energy", "of": {"defect": "Zn on In's site"}, "series": ["Guests on In's site in InAs (F-43m)", "Zn on In's site in different crystals"], "results": {"r²SCAN+rVV10": {"method": {"name": "r²SCAN+rVV10 supercell at one k-point, searched from several starting structures in PBEsol, corrected for its size, and set against HSE06's band edges, with the energies of the states that are stable or nearly so from a larger supercell of 128 atoms at four k-points", "program": "VASP 6.6.1 for the supercells and the alignment of the band edges, and our DFT code for the host's permittivities, gap in HSE06 and competing phases, with our own scripts for the search, the relaxations and the size correction", "known_error": "As it's run here, 23 levels of single acceptors were 0.20 eV from measured ones on average, or 48% of their mean depth, and mostly too deep. It gave no value for 1 more, which may be the harder ones. For impurities of all sorts it missed our pass mark in Ge, since it lacked over a fifth of the levels and it often mistook the change from one guest to another: 29 levels were 24% of the gap off on average, and mostly too high. The tests of the method as it's run here weren't blind: the calculation, and our rules for which values count, were refined after results on those cases had been seen, though nothing was fitted to them. With earlier builds and no larger supercell, a blind test missed our pass mark on 15 acceptors, whose depths were 0.20 eV from measured ones on average (75% of the mean depth), and mostly too large. Formation energies were checked only for 8 interstitial 3d metals in Si, and were 0.43 eV (16%) from measured ones on average, and mostly too low.", "formation_energies": "They are VASP's, all raised by 0.01 eV, which is our DFT code's difference from it on single points at a charge of −1, each with its own elements. That is because VASP's PAW files here are lighter."}, "values": {"host_band_gap_in_HSE06_eV": 0.43, "stable_charges": [0, -1], "transition_levels": [{"charges": "0/-1", "rests_on": "a hydrogen-like model with r²SCAN's band mass", "above_valence_band_eV": 0.02, "below_conduction_band_eV": 0.4, "kind": "shallow acceptor"}], "formation_energy_with_fermi_level_at_valence_band_top_eV": {"0": 0.58, "-1": 0.6}, "formation_energy_with_fermi_level_in_mid_gap_eV": 0.39, "growth_for_these_energies": {"favours_the_defect": "most", "chemical_potentials_from_elements_at_0_K_eV": {"Zn": -0.2, "In": -0.52}, "in_equilibrium_with": ["solid Zn₃As₂ from the Materials Project", "solid ZnAs₂ from the Materials Project"]}}, "bader_charges": {"method": "Bader's partition of r²SCAN+rVV10's density in our DFT code, on VASP's structures and spins, in units of e. They are usually much smaller than formal charges.", "by_the_cell's_charge": {"−1": {"guest": 0.6, "atom_that_it_replaces": 0.84, "nearest_neighbours": [{"element": "As", "count": 4, "mean_charge": -0.82, "in_the_perfect_crystal": -0.84}]}}}, "second_code": {"method": "Our DFT code repeated the stable states in r²SCAN+rVV10 as single points on VASP's structures and spins, with its own PAW files and its own energies of the elements. It then searched each for a lower electronic state, with the spin free and the atoms held. The structures, the band edges, any change in a larger supercell and any hydrogen-like estimate are taken from the first calculation, so those aren't checked.", "formation_energy_from_the_elements_in_mid_gap": {"VASP_eV": 0.71, "dft_eV": 0.71, "difference_as_percent": 0.8}, "search_by_charge": {"−1": "It found no state more than 0.05 eV lower."}}}, "HSE06": {"method": {"name": "HSE06 supercell at one k-point, with the atoms relaxed from where r²SCAN+rVV10 left them after a search in PBEsol, and corrected for its size, with r²SCAN+rVV10's changes of energy in a larger supercell of 128 atoms at four k-points", "program": "Our DFT code, after the semilocal runs in VASP 6.6.1, with our own scripts for the search, the relaxations and the size correction", "known_error": "As it's run here, 22 levels of single acceptors were 0.12 eV from measured ones on average, or 29% of their mean depth. It gave no value for 2 more, which may be the harder ones. For impurities of all sorts it missed our pass mark in Ge, since it lacked over a fifth of the levels and it often mistook the change from one guest to another: 30 levels were 24% of the gap off on average, and mostly too high. The tests of the method as it's run here weren't blind: the calculation, and our rules for which values count, were refined after results on those cases had been seen, though nothing was fitted to them."}, "values": {"host_band_gap_eV": 0.43, "stable_charges": [0, -1], "transition_levels": [{"charges": "0/-1", "rests_on": "a hydrogen-like model with r²SCAN's band mass", "above_valence_band_eV": 0.02, "below_conduction_band_eV": 0.4, "kind": "shallow acceptor"}]}, "second_code": {"method": "For a random sample, VASP repeated this study in HSE06 with its own PAW files, from the same structures of r²SCAN's, which it relaxed. It shares the host's gap, the step from the supercell's k-point to the valence-band top, the permittivity and r²SCAN's changes in a larger supercell. It tried only the spins that r²SCAN had, and made no search for a lower state.", "formation_energy_from_the_elements_in_mid_gap": {"dft_eV": 0.62, "VASP_eV": 0.66, "difference_as_percent": 7.0}, "result": "Neither code has a settled deep level."}}, "DD-RSH-CAM": {"method": {"name": "DD-RSH-CAM supercell at one k-point, with the atoms relaxed from where r²SCAN+rVV10 left them after a search in PBEsol, and corrected for its size, with r²SCAN+rVV10's changes of energy in a larger supercell of 128 atoms at four k-points", "program": "Our DFT code, after the semilocal runs in VASP 6.6.1, with our own scripts for the search, the relaxations and the size correction", "known_error": "As it's run here, 20 levels of single acceptors were 0.53 eV from measured ones on average, or 122% of their mean depth, and mostly too deep. We count that as a miss. It gave no value for 4 more, which may be the harder ones. For impurities of all sorts it missed our pass mark in Ge, since it lacked over a fifth of the levels and it often mistook the change from one guest to another: 30 levels were 23% of the gap off on average, and mostly too high. The tests of the method as it's run here weren't blind: the calculation, and our rules for which values count, were refined after results on those cases had been seen, though nothing was fitted to them."}, "values": {"host_band_gap_eV": 0.53, "stable_charges": [0, -1], "transition_levels": [{"charges": "0/-1", "rests_on": "a hydrogen-like model with r²SCAN's band mass", "above_valence_band_eV": 0.02, "below_conduction_band_eV": 0.51, "kind": "shallow acceptor"}]}, "second_code": {"method": "For a random sample, VASP repeated this study in DD-RSH-CAM with its own PAW files, from the same structures of r²SCAN's, which it relaxed. It shares the host's gap, the step from the supercell's k-point to the valence-band top, the permittivity and r²SCAN's changes in a larger supercell. It tried only the spins that r²SCAN had, and made no search for a lower state.", "result": "Neither code has a settled deep level."}}}, "agreement": "The functionals r²SCAN+rVV10, HSE06 and DD-RSH-CAM agree that this defect can turn negative (an acceptor level), and that it is stable at a charge of 0 and −1. A level counts here however deep it is, and needn't dope the crystal. The one level that can be compared is (0/−1): r²SCAN+rVV10, HSE06 and DD-RSH-CAM make it shallow by the same hydrogen-like model, and differ by 1% of the gap. These results aren't independent: the hybrids start from r²SCAN+rVV10's structures and spins, or from each other's, and try no other charge, and r²SCAN+rVV10 takes HSE06's band edges.", "formation_energy_from_the_elements_in_mid_gap": {"about": "The guest comes from its element at 0 K, and any atom that it replaces returns to its own, so no compound limits their chemical potentials. The Fermi level is in the middle of HSE06's gap, and each method has its own lowest charge there. The elements have r²SCAN's structures and magnetic orders in each method, but for weak moments and moves worth under 0.05 eV, and any change that r²SCAN found in a larger supercell is added in each. Unless it's noted otherwise, the r²SCAN and rev-vdW-DF2 values are VASP's, shifted by our DFT code's difference from it on single points in r²SCAN. The HSE06 value comes from the same code and supercells as its levels, with no dispersion forces. The rev-vdW-DF2 value comes from single points in VASP on r²SCAN's structures and spins, at each charge within 0.5 eV of the lowest in r²SCAN. HSE06's and rev-vdW-DF2's formation energies haven't been checked against measurements.", "r²SCAN+rVV10": {"program": "VASP, shifted towards our DFT code", "charge": -1, "energy_eV": 0.71}, "HSE06": {"program": "our DFT code", "charge": -1, "energy_eV": 0.62, "by_charge_with_fermi_level_at_valence_band_top_eV": {"−1": 0.83}}, "rev-vdW-DF2": {"program": "VASP, shifted towards our DFT code", "charge": -1, "energy_eV": 0.39}, "agreement": {"on_the_sign": "they agree", "spread_eV": 0.32, "spread_as_percent_of_the_mean_size": 56}}, "explaining_quantities": {"about": "These are for the first supercell, and the charges that came out stable, except those whose energy is only an estimate. Each functional relaxes from the last one's structure, and stops once it's predicted to gain under 8 meV more (16 in r²SCAN, after its first step), so distances may be a few hundredths of an Å off its own minimum, or still the last one's. One k-point can split bonds that should be equal, by as much as 6% for a soft centre in a narrow gap, and so a splitting of that size doesn't show a real distortion. A guest's move off its site may be false too. Orbitals are Kohn–Sham ones at the supercell's one k-point, which misses the band edges, and count from that functional's own valence-band top with no correction for the cell's charge, so they aren't transition levels. The nearest atoms needn't all be bonded.", "host_band_edges_on_r²SCAN+rVV10's_structure_with_the_mean_potentials_aligned": {"r²SCAN+rVV10": {"valence_band_top_eV": 0.0, "conduction_band_bottom_eV": 0.13}, "HSE06": {"valence_band_top_eV": -0.16, "conduction_band_bottom_eV": 0.26}}, "host_static_permittivity_in_HSE06_principal_values": [14.7, 14.7, 14.7], "r²SCAN+rVV10": {"moments_and_shares": "within VASP's atomic spheres", "nearest_atoms_of_the_replaced_atom_Å": {"As": [2.63, 2.63, 2.64, 2.64]}, "by_charge": {"-1": {"no_atom_moved_in_this_functional": true, "nearest_atoms_Å": {"As": [2.45, 2.46, 2.47, 2.47]}, "guest_off_its_site_Å": 0.03, "largest_move_of_a_host_atom_Å": 0.2, "the_cell's_moment_μB": 0, "highest_filled_orbital": {"eV": -0.03, "percent_on_the_guest": 2}, "lowest_empty_orbital": {"eV": 1.58, "percent_on_the_guest": 1}}}}, "HSE06": {"moments_and_shares": "Hirshfeld's and Voronoi's, in our DFT code", "nearest_atoms_of_the_replaced_atom_Å": {"As": [2.63, 2.63, 2.64, 2.64]}, "by_charge": {"-1": {"nearest_atoms_Å": {"As": [2.48, 2.49, 2.49, 2.49]}, "guest_off_its_site_Å": 0.03, "largest_move_of_a_host_atom_Å": 0.17, "the_cell's_moment_μB": 0, "highest_filled_orbital": {"eV": -0.09, "percent_on_the_guest": 1}, "lowest_empty_orbital": {"eV": 1.99, "percent_on_the_guest": 1}}}}, "DD-RSH-CAM": {"moments_and_shares": "Hirshfeld's and Voronoi's, in our DFT code", "nearest_atoms_of_the_replaced_atom_Å": {"As": [2.63, 2.63, 2.64, 2.64]}, "by_charge": {"-1": {"nearest_atoms_Å": {"As": [2.49, 2.5, 2.5, 2.5]}, "guest_off_its_site_Å": 0.03, "largest_move_of_a_host_atom_Å": 0.16, "the_cell's_moment_μB": 0, "highest_filled_orbital": {"eV": -0.08, "percent_on_the_guest": 1}, "lowest_empty_orbital": {"eV": 2.07, "percent_on_the_guest": 1}}}}}, "structure": {"host": {"relaxed_in": "r²SCAN+rVV10", "relaxed_by": "our DFT code", "cell": {"a": 6.082}, "sites": [["In", "4a", 0, 0, 0], ["As", "4c", 0.25, 0.25, 0.25]], "starting_structure": "a measured one from the Crystallography Open Database"}, "defect_in_r²SCAN+rVV10": {"supercell_vectors_Å": [[9.123, 0.0, -9.123], [0.0, 9.123, -9.123], [9.123, 9.123, 0.0]], "the_16_nearest_atoms_from_the_guest_by_charge_Å": {"-1": [["As", 1.4, 1.44, 1.4], ["As", -1.41, 1.45, -1.41], ["As", 1.44, -1.4, -1.43], ["As", -1.43, -1.4, 1.44], ["In", -3.01, -2.98, 0.04], ["In", 3.01, -2.97, -0.03], ["In", -2.99, 0.06, -2.99], ["In", -0.04, -2.98, 3.02], ["In", 0.05, -2.99, -3.01], ["In", 3.0, 0.07, 3.0], ["In", 3.02, 0.0, -3.0], ["In", -3.01, 0.0, 3.01], ["In", -0.02, 3.03, -3.0], ["In", 0.02, 3.03, 3.0], ["In", 3.0, 3.03, 0.03], ["In", -3.0, 3.03, -0.03]]}}}, "notes": {"on all the methods": ["Charges from +1 to −1 were calculated, in a supercell of 54 atoms whose images lie 12.9 Å apart. There, at one mean-value k-point, away from Γ, VASP relaxed twelve defect structures with PBEsol, and then, with r²SCAN+rVV10, the best at each charge that the defect held. A relaxation stops, often at its first step in the second functional, once it is predicted to gain under 4 meV more in the first or 8 meV in the second (16 after its first step), and that gain is counted. One that runs out of steps may have up to 50 meV left. The size correction (after Kumagai and Oba) uses a static permittivity of 14.7, from our DFT code's perturbation theory with HSE06. Of the structures in PBEsol, 4 began from random distortions, at a charge of −1. Where PBEsol left other forms near the best there, the lowest few were relaxed in r²SCAN+rVV10 too. That stage found no clearly lower state that is counted.", "Only the nearest neighbours are listed, so longer bonds may be left out.", "Every value leaves out spin–orbit coupling, which in r²SCAN+rVV10 narrows the host's gap by 0.11 eV (80%).", "The host was relaxed with its symmetry kept. On a coarser k-mesh that both codes took, VASP's gap with the supercell's PAW files differs from our DFT code's in HSE06 by −0.006 eV (−1.5%), and in DD-RSH-CAM by −0.042 eV (−7.8%). The conduction-band bottom is set by our DFT code's gap, so depths below it from VASP's cells would change by as much against VASP's own.", "DD-RSH-CAM's share of exact exchange comes from the electronic permittivity in HSE06, since r²SCAN nearly closes the gap, and wasn't made self-consistent. Fitted to the screening in the random-phase approximation on r²SCAN's bands, its inverse range is 1.17 Å⁻¹.", "Spin–orbit coupling closes the host's gap in r²SCAN, or nearly does, and may invert its bands, so that gap's change may understate how far the edges move.", "The search can still miss a lower structure. In 91 settled defects of a random sample, twelve further random starting structures at each charge that they held lowered the least energy at some Fermi level by over 0.1 eV in 11, in r²SCAN's first supercell. The median of those falls was 0.4 eV (17% of the gap), and the largest 1.9 eV. Counting unstable charges too, 27 of 424 states fell by over 0.1 eV. This record's values include no such further random structures.", "To scale any error here, 0.1 eV is 23% of this crystal's gap in HSE06. The tests and other runs of ours that the methods' notes cite mostly used earlier builds of the programs."], "on r²SCAN+rVV10": ["Aligned by the mean electrostatic potential, HSE06's valence-band top lies 0.16 eV below r²SCAN+rVV10's, and its conduction-band bottom 0.14 eV above r²SCAN+rVV10's, whose gap is 0.13 eV with the supercell's settings. Unless it is said below, a deep level stays put while those edges move, so its depth changes by that edge's shift.", "With r²SCAN+rVV10, VASP also relaxed the states that are stable or nearly so in a larger supercell, of 128 atoms whose images lie 17.2 Å apart, and corrected them likewise. That changed their energies by −0.01 eV at −1. In that cell they and the perfect crystal were last relaxed with four k-points in place of one, which by itself changed their energies by up to 0.01 eV. The results include those changes, while the structures are the first cell's. Any other charge takes the change of the nearest one that was repeated. Counting from the valence-band top, the first cell alone gave (0/−1) shallow, about 0.023 eV from the valence-band top by a hydrogen-like model.", "The level (0/−1) is shallow: no deeper state of its hole was found by a search that began in PBEsol, and a hydrogen-like model with a calculated band mass of 0.37 free-electron masses binds it by roughly 0.023 eV.", "At a charge of −1, it has 4 As at 2.46 Å, where In had 4 As at 2.63 Å.", "The chemical potentials rest on energies at 0 K in r²SCAN+rVV10, by our DFT code, of the elements, the host and any competing phases, each relaxed within its symmetry and searched for lower magnetic states in small cells. Those phases were picked from lists of known and predicted crystals by earlier calculations and learned potentials' estimates, so one may have been missed. Unmeasured cells that seem to be only the host with a little of the guest weren't counted."], "on HSE06": ["Our DFT code then relaxed the perfect cell and two of the defect's structures in HSE06, on the same lattice but without dispersion forces. The perfect cell's atoms hardly moved. The valence-band top is the perfect cell's highest level, moved by HSE06's step from its k-point to the true top, and the gap of 0.4 eV is HSE06's by our DFT code.", "At each structure's end our DFT code searched for a lower electronic state, with the net spin free. The atoms were held in that search, so it can miss a state that is lower only once they have moved. For the states that count it found none more than 0.03 eV lower.", "With r²SCAN+rVV10, VASP also relaxed the states that are stable or nearly so in a larger supercell, of 128 atoms whose images lie 17.2 Å apart, and corrected them likewise. That changed their energies by −0.01 eV at −1. In that cell they and the perfect crystal were last relaxed with four k-points in place of one, which by itself changed their energies by up to 0.01 eV. HSE06 wasn't run in that cell, and its energies at those charges are given the same changes. Any other charge takes the change of the nearest one that was repeated.", "As the Fermi level rises through the gap, the defect's charge goes from 0 to −1. (0/−1) is shallow: no deeper state of its hole was found, and a hydrogen-like model with a calculated band mass of 0.37 free-electron masses binds it by roughly 0.023 eV. No positive state was found to be stable in the gap.", "Counting from the valence-band top, the study from r²SCAN+rVV10's energies, in the same gap, has (0/−1) shallow, about 0.023 eV from the valence-band top by a hydrogen-like model.", "At a charge of −1, it has 4 As at 2.49 Å, where In had 4 As at 2.63 Å.", "In HSE06 some of the charge is in a band at a charge of 0, so that state is left out.", "The defect's own relaxation in HSE06 gained 0.02 eV at −1.", "These further numbers aren't settled. A state at a charge of 0 isn't counted, since some of the charge is in a band. If it is counted, then by HSE06's own states, at 0 and −1, (0/−1) lies 0.09 eV above the valence-band top. The energy of so spread a hole depends on the cell. At its one k-point, the perfect crystal's highest filled level lies 0.16 eV below the valence-band top, and the hole gains up to 0.09 eV by exchange with itself.", "A shallow level's depth isn't the hybrid's own, since the model takes the mass and permittivity that the study in r²SCAN used."], "on DD-RSH-CAM": ["Our DFT code then relaxed the perfect cell and two of the defect's structures in DD-RSH-CAM, on the same lattice but without dispersion forces. The perfect cell's atoms hardly moved. The valence-band top is the perfect cell's highest level, moved by DD-RSH-CAM's step from its k-point to the true top, and the gap of 0.5 eV is DD-RSH-CAM's by our DFT code. DD-RSH-CAM's share of exact exchange falls from 100% at short range to 8% at long range, which is the inverse of the crystal's electronic permittivity, and is half way between at 0.4 Å.", "At each structure's end our DFT code searched for a lower electronic state, with the net spin free. The atoms were held in that search, so it can miss a state that is lower only once they have moved. For the states that count it found none more than 0.03 eV lower.", "With r²SCAN+rVV10, VASP also relaxed the states that are stable or nearly so in a larger supercell, of 128 atoms whose images lie 17.2 Å apart, and corrected them likewise. That changed their energies by −0.01 eV at −1. In that cell they and the perfect crystal were last relaxed with four k-points in place of one, which by itself changed their energies by up to 0.01 eV. DD-RSH-CAM wasn't run in that cell, and its energies at those charges are given the same changes. Any other charge takes the change of the nearest one that was repeated.", "As the Fermi level rises through the gap, the defect's charge goes from 0 to −1. (0/−1) is shallow: no deeper state of its hole was found, and a hydrogen-like model with a calculated band mass of 0.37 free-electron masses binds it by roughly 0.023 eV. No positive state was found to be stable in the gap.", "Counting from the valence-band top, the study from r²SCAN+rVV10's energies, in HSE06's gap of 0.4 eV, has (0/−1) shallow, about 0.023 eV from the valence-band top by a hydrogen-like model.", "At a charge of −1, it has 4 As at 2.50 Å, where In had 4 As at 2.63 Å.", "In DD-RSH-CAM some of the charge is in a band at a charge of 0, so that state is left out.", "The defect's own relaxation in DD-RSH-CAM gained 0.04 eV at −1.", "These further numbers aren't settled. A state at a charge of 0 isn't counted, since some of the charge is in a band. If it is counted, then by DD-RSH-CAM's own states, at 0 and −1, (0/−1) lies 0.16 eV above the valence-band top. The energy of so spread a hole depends on the cell. At its one k-point, the perfect crystal's highest filled level lies 0.14 eV below the valence-band top, and the hole gains up to 0.14 eV by exchange with itself.", "A shallow level's depth isn't the hybrid's own, since the model takes the mass and permittivity that the study in r²SCAN used."]}, "run_times": ["HSE06 single point, with a search for lower states, in our DFT code (54 atoms): 202 s on 8 vCPUs (AMD EPYC).", "HSE06 relaxation, with a search for lower states, in our DFT code (54 atoms): 110 s on 8 vCPUs (AMD EPYC).", "HSE06 band edges of the host in our DFT code (2 atoms): 5 s on 16 vCPUs (AMD EPYC).", "HSE06 relaxation, with a search for lower states, in our DFT code, 2 runs (54 atoms): 19 to 22 s each on one H200.", "DD-RSH-CAM single point, with a search for lower states, in our DFT code (54 atoms): 654 s on 8 vCPUs (Intel Xeon).", "DD-RSH-CAM relaxation, with a search for lower states, in our DFT code (54 atoms): 127 s on 8 vCPUs (AMD EPYC).", "DD-RSH-CAM band edges of the host in our DFT code (2 atoms): 8 s on 16 vCPUs (AMD EPYC).", "DD-RSH-CAM relaxation, with a search for lower states, in our DFT code, 2 runs (54 atoms): 23 to 29 s each on one H200.", "HSE06 single point of a reference in our DFT code, 2 runs (1 to 2 atoms): 15 s each on 8 vCPUs (AMD EPYC).", "r²SCAN+rVV10 single point, with a search for lower states, in our DFT code, 2 runs (54 atoms): 41 to 123 s each on 8 vCPUs (AMD EPYC, Intel Xeon).", "r²SCAN+rVV10 single point of a reference in our DFT code, 2 runs (1 to 2 atoms): 3 to 4 s each on 8 vCPUs (AMD EPYC)."]}